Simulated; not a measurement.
{"formula": "RbK(O2)2", "space_group": "C2/m", "property": "band gap", "method": {"name": "HSE06, without phonons or spin–orbit coupling", "program": "dft", "known_error": "We have no test on such magnets, and in our tests on 44 magnetic insulators of 3d metals HSE06 missed the measured gap by 0.7 eV on average."}, "notes": ["The least direct gap is taken within one spin.", "HSE06's band edges were sought on its k-mesh, at points where the ground state's bands lie at or near their edges, and where its own levels pointed to a narrower gap. So a place that symmetry doesn't fix is usually taken from those bands, and is only rough.", "Coordinates of k are in the reciprocal axes of the conventional cell.", "The remaining notes are on the crystal's structure and ground state.", "r²SCAN can choose the wrong magnetic order, or give one to a crystal that really has none."], "caution": "The crystal's structure or ground state is in some doubt; see the notes after the results.", "structure": {"cell": {"a": 7.832, "b": 4.184, "c": 7.853, "beta": 121.98}, "sites": [["Rb", "2a", 0, 0, 0], ["K", "2d", 0, 0.5, 0.5], ["O", "4i", 0.1915, 0, 0.783], ["O", "4i", 0.2901, 0, 0.6872]], "relaxed_in": "r²SCAN", "starting_structure": "a calculated one from the Alexandria database"}, "values": {"band_gap_eV": 1.92, "gap_type": "indirect", "valence_top_at": "zone-boundary point k = (1, 0, −1)", "conduction_bottom_at": "near k = (0, 0.5, 0)", "least_direct_gap_eV": 2.19, "least_direct_gap_at": "near k = (0.8, 0, −0.91)", "sizes_of_the_largest_moments_within_atomic_spheres_μB": {"O": 0.32}}, "ground_state": {"method": "r²SCAN", "program": "dft", "energy_above_hull_meV_per_atom": 1, "band_gap_eV": 0.13, "magnetic_order": "ferromagnetic"}, "notes_on_the_results": {"notes": ["Both edges belong to the minority spin.", "The remaining notes are on the crystal's structure and ground state.", "The gap depends on the magnetic order: on the k-points of the final runs in r²SCAN, an order with opposed spins at +2.7 meV per O has a gap about 0.5 eV wider than the given order's."]}, "run_times": {"this_property": ["HSE06 single point with band energies, 3 runs (6 atoms, 64 k-points, spin-polarised): from 15 s (bands at 10 k-points) to 26 s (bands at 4 k-points) on 16 vCPUs (Intel Xeon), summing to 62 s."]}}